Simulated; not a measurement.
{"series": "Core levels after a step on amorphous InGaZnO₄ with 6.9 OH per nm²: first M(NEtMe)₄ binds at O–H and loses NEtMe as HNEtMe; and in this step the grafted group loses NEtMe as HNEtMe to another O–H", "what_changes": "the central atom M", "about": "These values are gathered from the members' own records, and the series may have further members that aren't given here. A pair of members is compared in the methods that have both. The methods disagree on it if two put it in opposite orders, each by more than any stated margin, and it's otherwise too close to tell if one is within that margin. Signs are counted likewise. A percentage is null where the mean size is within the margin. Agreement between methods doesn't show that they're right.", "quantities": [{"quantity": "N 1s binding energy from the clean face's vacuum level, in eV", "methods_and_checks": ["Plane-wave PAW DFT in VASP 6.6.1, as the difference of total energies with and without a core hole, corrected on a surface for the hole's periodic images. Each functional takes the same structure, which r²SCAN+rVV10 in our DFT code relaxed, mostly from a learned potential's proposal. Each element's binding energies are tied to one measured line, so the functionals' agreement on their size shows little, and it's their changes between members that test them. The runs have a frozen core, and on our test molecules r²SCAN's 2p shifts of Al, Si, P and S were on average 6 to 7% larger than all-electron PySCF's, by up to 0.6 eV, and some metals' were off by as large a share or more. A small shift whose initial- and final-state parts nearly cancel can be off by a larger one. A member with unlike atoms of an element gives the sort that its note names. Unless the quantity names an element, that atom can be of another element from one member to the next, as the one that binds comes first. Outside metals each face has its own zero, its vacuum level, so a change of binding energy between faces includes that of their potentials, and spectra wouldn't show it as it stands. Members can differ in their site and coverage, and their own records have the known errors."], "members": [{"member": "Hf", "note": "1s of N in C6H16HfN2, bonded to 2 C and Hf, and to Ga of the surface; its own record has a doubt; its sort is unchecked against measurements", "r²SCAN": 403.81, "HSE06": 403.98, "PBEsol": 403.89}, {"member": "Zr", "note": "1s of N in C6H16N2Zr, bonded to 2 C and Zr; its own record has a doubt; its sort is unchecked against measurements", "r²SCAN": 402.2, "HSE06": 402.28, "PBEsol": 402.33}], "agreement": {"margin": 0.1, "all methods": {"on_each_member's_sign": {"agree": 2, "disagree": 0}, "on_each_pair's_order": {"agree": 1, "disagree": 0}}, "HSE06 against r²SCAN": {"on_each_member's_sign": {"agree": 2, "disagree": 0}, "on_each_pair's_order": {"agree": 1, "disagree": 0}, "mean_difference": 0.125, "mean_absolute_difference_as_percent_of_the_mean_size": 0.0, "mean_absolute_difference_in_changes_between_members_as_percent_of_their_mean_size": 5.6}, "PBEsol against r²SCAN": {"on_each_member's_sign": {"agree": 2, "disagree": 0}, "on_each_pair's_order": {"agree": 1, "disagree": 0}, "mean_difference": 0.105, "mean_absolute_difference_as_percent_of_the_mean_size": 0.0, "mean_absolute_difference_in_changes_between_members_as_percent_of_their_mean_size": 3.1}}}, {"quantity": "C 1s binding energy from the clean face's vacuum level, in eV", "methods_and_checks": ["Plane-wave PAW DFT in VASP 6.6.1, as the difference of total energies with and without a core hole, corrected on a surface for the hole's periodic images. Each functional takes the same structure, which r²SCAN+rVV10 in our DFT code relaxed, mostly from a learned potential's proposal. Each element's binding energies are tied to one measured line, so the functionals' agreement on their size shows little, and it's their changes between members that test them. The runs have a frozen core, and on our test molecules r²SCAN's 2p shifts of Al, Si, P and S were on average 6 to 7% larger than all-electron PySCF's, by up to 0.6 eV, and some metals' were off by as large a share or more. A small shift whose initial- and final-state parts nearly cancel can be off by a larger one. A member with unlike atoms of an element gives the sort that its note names. Unless the quantity names an element, that atom can be of another element from one member to the next, as the one that binds comes first. Outside metals each face has its own zero, its vacuum level, so a change of binding energy between faces includes that of their potentials, and spectra wouldn't show it as it stands. Members can differ in their site and coverage, and their own records have the known errors."], "members": [{"member": "Hf", "note": "1s of C in C6H16HfN2, bonded to 2 H, N and C; its own record has a doubt; its sort is unchecked against measurements", "r²SCAN": 290.6, "HSE06": 290.7, "PBEsol": 290.5}, {"member": "Zr", "note": "1s of C in C6H16N2Zr, bonded to 3 H and N; its own record has a doubt; its sort is unchecked against measurements", "r²SCAN": 290.18, "HSE06": 290.26, "PBEsol": 290.08}], "agreement": {"margin": 0.1, "all methods": {"on_each_member's_sign": {"agree": 2, "disagree": 0}, "on_each_pair's_order": {"agree": 1, "disagree": 0}}, "HSE06 against r²SCAN": {"on_each_member's_sign": {"agree": 2, "disagree": 0}, "on_each_pair's_order": {"agree": 1, "disagree": 0}, "mean_difference": 0.09, "mean_absolute_difference_as_percent_of_the_mean_size": 0.0, "mean_absolute_difference_in_changes_between_members_as_percent_of_their_mean_size": 4.8}, "PBEsol against r²SCAN": {"on_each_member's_sign": {"agree": 2, "disagree": 0}, "on_each_pair's_order": {"agree": 1, "disagree": 0}, "mean_difference": -0.1, "mean_absolute_difference_as_percent_of_the_mean_size": 0.0, "mean_absolute_difference_in_changes_between_members_as_percent_of_their_mean_size": 0.0}}}, {"quantity": "shift from the substrate's own line, of a surface atom that the species has changed, in eV", "methods_and_checks": ["Plane-wave PAW DFT in VASP 6.6.1, as the difference of total energies with and without a core hole, corrected on a surface for the hole's periodic images. Each functional takes the same structure, which r²SCAN+rVV10 in our DFT code relaxed, mostly from a learned potential's proposal. Each element's binding energies are tied to one measured line, so the functionals' agreement on their size shows little, and it's their changes between members that test them. The runs have a frozen core, and on our test molecules r²SCAN's 2p shifts of Al, Si, P and S were on average 6 to 7% larger than all-electron PySCF's, by up to 0.6 eV, and some metals' were off by as large a share or more. A small shift whose initial- and final-state parts nearly cancel can be off by a larger one. A member with unlike atoms of an element gives the sort that its note names. Unless the quantity names an element, that atom can be of another element from one member to the next, as the one that binds comes first. Outside metals each face has its own zero, its vacuum level, so a change of binding energy between faces includes that of their potentials, and spectra wouldn't show it as it stands. Members can differ in their site and coverage, and their own records have the known errors."], "members": [{"member": "Hf", "note": "1s of surface O bonded to Ga, and to Hf of the species; its own record has a doubt; its sort is unchecked against measurements", "r²SCAN": -0.09, "HSE06": -0.09, "PBEsol": -0.07}, {"member": "Zr", "note": "1s of surface O bonded to Ga, and to Zr of the species; the mean of 1 at -0.04 and 1 at 0.49 in r²SCAN; its own record has a doubt; its sort is unchecked against measurements", "r²SCAN": 0.23, "HSE06": 0.26, "PBEsol": 0.2}], "agreement": {"margin": 0.1, "all methods": {"on_each_member's_sign": {"agree": 1, "disagree": 0, "too_close_to_tell": 1}, "on_each_pair's_order": {"agree": 1, "disagree": 0}}, "HSE06 against r²SCAN": {"on_each_member's_sign": {"agree": 1, "disagree": 0, "too_close_to_tell": 1}, "on_each_pair's_order": {"agree": 1, "disagree": 0}, "mean_difference": 0.015, "mean_absolute_difference_as_percent_of_the_mean_size": 9.4, "mean_absolute_difference_in_changes_between_members_as_percent_of_their_mean_size": 9.4}, "PBEsol against r²SCAN": {"on_each_member's_sign": {"agree": 1, "disagree": 0, "too_close_to_tell": 1}, "on_each_pair's_order": {"agree": 1, "disagree": 0}, "mean_difference": -0.005, "mean_absolute_difference_as_percent_of_the_mean_size": 15.6, "mean_absolute_difference_in_changes_between_members_as_percent_of_their_mean_size": 15.6}}}]}